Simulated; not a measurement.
{"what": "Modifying a surface, as before an etch: added N, on bare Ag(111)", "coverage": "4 N atoms in the cell, which is 4.6 per nm², or 1/3 for each (1×1) cell of the unreconstructed face", "series": "The coverage changes, through 1, 3, 4, 6, 9 and 12 in the cell.", "method": "Plane-wave PAW DFT in our DFT code, with a smooth cutoff centred on 570 eV, a shifted 4×4 mesh, a dipole correction, and Gaussian smearing of 0.2 eV, extrapolated to zero. Slabs and gases were relaxed in r²SCAN+rVV10. RPBE and rev-vdW-DF2 are single points on the r²SCAN+rVV10 structures and lattice, and of those only rev-vdW-DF2 has dispersion. The cell keeps the untreated lattice, so a modified layer can be strained. Energies have no zero-point, thermal or spin–orbit terms, and none is a barrier. Each slab's energy had a search for lower electronic states, spin-polarised ones included. Each gas is the lowest of a few shapes, in each functional's own lowest spin, which needn't be the measured ground state.", "starting_surface": "Ag₆₀, over 86.3 Å². The slab was cut from the bulk crystal, with 5 atomic layers. The lowest 2 are held at the bulk's places.", "search": "Basin hopping with short anneals, on the learned potentials PET-MAD-XS and PET-MAD-S (1.6), which have no spin, tried 5,959 structures, with the added atoms on the surface, in its bonds and beneath it. From the lowest, 200 more were tried on another learned potential. In at least one round the lowest there didn't count, as part of its layer had come off or stood too high. The lowest structures on like materials and with other added elements were also tried here, first on a learned potential. The surface's own atoms could move, but none was added or lost. A structure didn't count if a molecule had come off, if two like added atoms had bonded, if one lay among the held atoms, or if it stood over 6 Å above the starting top. DFT calculated 20 of them and relaxed 15, with PET-MAD-S choosing the optimiser's steps. DFT ranked them without spin, apart from the few that had a search for lower states. The lowest in this cell needn't be the real surface's form, nor one that it can reach.", "known_errors": "This kind's check against measurements passed for structures, and missed for energies and levels. In r²SCAN+rVV10, 25 bond lengths of adatoms on metals, Si and Ge were off by a mean 1.3% (0.03 Å), and the commonest site was right in all 30 layers, though for I on Ni(100) the lowest structure was a rebuilt one, and not the measured overlayer. It overbound H, O, Cl and I on metals by a mean 12% of the bond to the free atom (0.41 eV in 14 cases, against a mark of 8%), and by 28% in the four with a halogen. On those 14, rev-vdW-DF2 erred by 12% and RPBE by 5%. They take the lowest calculated coverage, which can be below the measured one. In r²SCAN+rVV10, eight changes of a work function, ionisation energy or electron affinity were off by a mean 38% (0.51 eV, against a mark of 25%), and 11 of 12 measured signs were right. The largest error was 87% (2.6 eV), for O on diamond, where the search found a rebuilt layer that the real surface needn't have. Against nine measured enthalpies of reactions among main-group gases, the bare electronic energies were off by a mean 2% (0.16 eV) in r²SCAN+rVV10, 8% in RPBE, 5% in rev-vdW-DF2 and 2% in HSE06. Against four of tungsten's fluorides, which also lack spin–orbit coupling, r²SCAN+rVV10 overbound by a mean 7% (0.9 eV). Removal energies haven't been checked against measurements, and aren't etch rates. They can jump by several eV between coverages, with how well the hole heals. Of about 1,600 whose remaining atoms another calculation also reached, a fifth were over 10% lower with the rest in its lowest known form. RPBE's removal energies can be far below the others'. In one test each on Si, TiN and HfO₂, relaxing the slabs in RPBE at its own volume raised them by 1, 5 and 19% (up to 0.65 eV), which closed under a fifth of that difference. A second search, twice as hard and from another seed, ended over 0.05 eV a cell above or below the first in 3 of 78 plain overlayers, and in 33 of 76 rebuilt layers. Those 33 differed by a median 3% of the mean reaction energy (0.04 eV), and four by over 10%. On the same structures and one k-point, VASP differed from our DFT code by a mean 0.7% in both 173 reaction energies (0.01 eV) and 100 removal energies (0.03 eV). Lower structures can still have been missed. A rebuilt layer's shift of levels depends on the structure that its search ended in, which all the methods share. In 76 such layers a second search moved it by a mean 22% (0.24 eV) in r²SCAN+rVV10, and by up to 2 eV, with a change of sign. It moved 78 plain overlayers' shifts by a mean 4%, and seven of those by 0.05 to 0.5 eV. ", "lowest_structure_in_r²SCAN+rVV10": "Back bonds broken in the cell: 14. Added atoms that lie beneath a neighbour: 0. Atoms other than H, N, O, S and halogens that lie over 1.2 Å from the starting places that they best match: 3 Ag (up to 1.9 Å). New bonds among the surface's own atoms: 2 Ag–Ag.", "reaction_energies_eV (negative is downhill)": [{"reaction": "1/2 N₂(g) → N(surface)", "mean_from_the_starting_surface": {"r²SCAN+rVV10": 2.6, "RPBE": 3.14, "rev-vdW-DF2": 2.65}, "methods_on_its_sign": "they agree", "mean_from_3_to_4_in_the_cell": {"r²SCAN+rVV10": 2.39, "RPBE": 2.91, "rev-vdW-DF2": 2.43}}, {"reaction": "N(g) → N(surface)", "mean_from_the_starting_surface": {"r²SCAN+rVV10": -2.19, "RPBE": -1.91, "rev-vdW-DF2": -2.5}, "methods_on_its_sign": "they agree"}, {"reaction": "NH₃(g) → N(surface) + 3/2 H₂(g)", "mean_from_the_starting_surface": {"r²SCAN+rVV10": 3.6, "RPBE": 3.95, "rev-vdW-DF2": 3.5}, "methods_on_its_sign": "they agree"}], "taking_off_an_atom": {"about": "The energy to take one atom of the surface into the gas, alone or with ligands from within 5 Å. PET-MAD-S ranked up to 12 unlike atoms that have enough within that reach, mostly with only their own and the nearest others, and DFT relaxed what the easiest of those left behind. That had no further search, so each value is an upper bound on its reaction's energy in this cell. A lone atom was taken from a modified site. Bonds and moves are net changes, since a like atom can drop into the hole. Only these products were tried.", "from_this_surface": [{"leaves_as": "Ag(g)", "its_unpaired_electrons_in_r²SCAN+rVV10": 1, "energy_eV": {"r²SCAN+rVV10": 2.74, "RPBE": 1.36, "rev-vdW-DF2": 2.3}, "methods_on_the_sign": "they agree", "bonds_cut": {"Ag–Ag": 6}, "net_bonds_gained_by_the_rest": {"Ag–Ag": 1}, "atoms_tried": 9, "largest_move_of_the_rest_Å": 0.35, "doubts": ["Some of these results are doubtful; see the notes after them."], "notes_on_the_results": {"doubts": ["It's magnetic in r²SCAN+rVV10 (0.6 μB over all atoms) but hardly or not at all in RPBE, so that may be r²SCAN's known excess of magnetism."]}}], "from_the_starting_surface": [{"leaves_as": "Ag(g)", "its_unpaired_electrons_in_r²SCAN+rVV10": 1, "energy_eV": {"r²SCAN+rVV10": 3.88, "RPBE": 2.57, "rev-vdW-DF2": 3.41}, "methods_on_the_sign": "they agree", "bonds_cut": {"Ag–Ag": 9}, "atoms_tried": 1, "largest_move_of_the_rest_Å": 0.06}]}, "the_modified_layer": {"about": "All in r²SCAN+rVV10, as means over each group. For the surface's own atoms, two numbers are the values before and after the modification. Bonds are judged by distance. A back bond joins two of the starting surface's atoms, other than H and terminal groups, and counts as broken once it's 25% longer or another atom has gone into it. ICOHP (more negative for a stronger covalent bond, and not a bond energy) and the bond order ICOBI come from our DFT code's own, still provisional projection, and compare only between bonds of the same elements. Bader's charges are left out where their basins are in doubt. Löwdin's depend on the projection, and show only trends.", "added_atoms": [{"atoms": "3 N, bonded to 4 Ag", "height_over_those_Å": 0.42, "Bader_charge_e": -0.98, "Löwdin_charge_e": -1.13, "N–Ag": {"length_Å": 2.116, "range_Å": [2.03, 2.23], "ICOHP_eV": -2.59, "ICOBI": 0.39}}, {"atoms": "1 N, bonded to 6 Ag", "height_over_those_Å": 0.33, "Bader_charge_e": -1.03, "Löwdin_charge_e": -1.2, "N–Ag": {"length_Å": 2.29, "range_Å": [2.11, 2.56], "ICOHP_eV": -1.67, "ICOBI": 0.26}}], "lowest_and_highest_added_atom_over_the_starting_top_Å": [-0.39, 1.01], "mean_distance_to_the_nearest_like_added_atom_Å": {"N": 4.11}, "the_surface's_atoms": [{"atoms": "6 Ag, bonded to 1 N of the added atoms", "rise_Å": 0.09, "Bader_charge_e": [0.0, 0.16], "change_of_Löwdin_charge_e": 0.19, "back_bonds_an_atom": {"before": 10.5, "kept": 9.8, "broken": 0.7, "new": {"Ag": 0.2}}, "kept_back_bonds": {"to": "Ag", "length_Å": [2.88, 2.926], "ICOHP_eV": [-0.6, -0.55], "ICOBI": [0.089, 0.084]}}, {"atoms": "6 Ag, bonded to 2 N of the added atoms", "rise_Å": 0.41, "Bader_charge_e": [-0.02, 0.41], "change_of_Löwdin_charge_e": 0.47, "back_bonds_an_atom": {"before": 9.0, "kept": 6.2, "broken": 2.8, "new": {"Ag": 0.3}}, "kept_back_bonds": {"to": "Ag", "length_Å": [2.881, 2.898], "ICOHP_eV": [-0.62, -0.45], "ICOBI": [0.099, 0.061]}}], "broken_back_bonds_in_the_cell": 14}, "levels_eV": {"work_function_before_and_after": {"r²SCAN+rVV10": [4.5, 4.79], "RPBE": [4.26, 4.53], "rev-vdW-DF2": [4.74, 5.0]}, "its_change": {"r²SCAN+rVV10": 0.29, "RPBE": 0.26, "rev-vdW-DF2": 0.26}}, "other_structures": {"others_that_r²SCAN+rVV10_relaxed_to_within_0.01_to_0.2_eV_a_cell": 5, "some_with_other_sites_or_bonds (which needn't be the next lowest)": [{"r²SCAN+rVV10_energy_above_this_one_eV_a_cell": 0.01, "added_atoms": "2 N bonded to 3 Ag, in an hcp hollow; 2 N bonded to 6 Ag, with at least one of those over 0.6 Å above it. Broken bonds of the surface's own: 0."}, {"r²SCAN+rVV10_energy_above_this_one_eV_a_cell": 1.53, "added_atoms": "4 N bonded to 3 Ag, in an fcc hollow. Broken bonds of the surface's own: 0."}]}, "structure": {"about": "Relaxed in r²SCAN+rVV10, in Cartesian Å, and without its 36 deepest atoms.", "cell": [[9.985, 0.0, 0.0], [-4.993, 8.648, 0.0], [0.0, 0.0, 29.0]], "added": ["N 4.30 7.95 12.40", "N 4.59 3.75 12.34", "N -1.78 8.62 11.40", "N 1.03 5.60 11.01"], "others": ["Ag 4.79 5.86 12.62", "Ag 3.87 1.87 11.92", "Ag -3.78 8.28 11.79", "Ag 8.71 1.26 11.60", "Ag 2.74 4.42 11.56", "Ag 6.52 3.21 11.55", "Ag -0.47 7.01 11.49", "Ag 1.21 2.29 11.46", "Ag 2.63 7.08 11.46", "Ag -0.75 4.14 11.46", "Ag 6.09 0.55 11.38", "Ag -2.94 5.82 11.21", "Ag 8.26 2.84 9.19", "Ag -1.70 8.64 9.17", "Ag 3.31 2.86 9.14", "Ag 5.79 7.21 9.07", "Ag 0.86 4.27 9.07", "Ag 3.27 8.63 9.07", "Ag 5.82 4.35 9.04", "Ag 0.86 7.21 9.03", "Ag 3.38 5.75 9.02", "Ag 0.75 1.38 8.97", "Ag 5.77 1.51 8.91", "Ag -1.60 5.73 8.90"]}, "run_times": ["r²SCAN+rVV10 relaxation of the starting surface in our DFT code, with other functionals' single points (60 atoms): 1,035 s on 16 vCPUs (AMD EPYC).", "r²SCAN+rVV10 relaxations of a gas in our DFT code, with other functionals' single points, 5 runs (1 to 4 atoms): 29 to 352 s each on 8 vCPUs (AMD EPYC, Intel Xeon).", "r²SCAN+rVV10 relaxations with the treatment undone, in our DFT code (60 atoms): 235 s on 32 vCPUs (AMD EPYC 9755).", "r²SCAN+rVV10 relaxations of the surfaces that products leave behind, in our DFT code, with other functionals' single points, 2 runs (59 to 63 atoms): 558 to 3,237 s each on 32 vCPUs (AMD EPYC, Intel Xeon 6975P-C).", "basin hopping on the learned potentials PET-MAD-XS and PET-MAD-S (1.6), 2 runs (64 atoms): 747 to 801 s each on 16 vCPUs (AMD EPYC, Intel Xeon).", "random changes to structures, with no calculation: 4 s on 4 vCPUs (AMD EPYC).", "relaxations with a learned potential, and not DFT, 3 runs (64 atoms): 1 to 32 s each on one shared H100.", "r²SCAN+rVV10 relaxations of a coverage's candidates in our DFT code, with other functionals' single points (64 atoms): 14,191 s on 32 vCPUs (Intel Xeon)."]}